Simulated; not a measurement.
{"formula": "Ba2Zn4Ga3Ge", "space_group": "P-4m2", "property": "electric field gradients and quadrupole couplings", "method": {"name": "r²SCAN", "program": "dft", "known_error": "In our tests on 74 crystals, 83 quadrupole couplings of various elements lay typically 10% from the measured ones, and within 25% four times in five, though small ones can be far off."}, "notes": ["The gradients are for atoms at rest. Vzz is the tensor's principal value of largest size. A coupling is the size of eQVzz/h, for the isotope's tabulated quadrupole moment Q (Stone, IAEA, INDC(NDS)-0833, 2021). A site's number counts its element's sites in the structure's order."], "caution": "Some of these results are doubtful; see the notes after them.", "values": {"sites": {"Ba": {"Vzz_1e21_V_per_m2": 3.32, "asymmetry": 0.8, "isotope": "137Ba", "quadrupole_coupling_size_MHz": 18.9, "highest_NQR_line_MHz": 10.4}, "Zn1": {"Vzz_1e21_V_per_m2": -2.3, "asymmetry": 0.0, "isotope": "67Zn", "quadrupole_coupling_size_MHz": 6.77, "highest_NQR_line_MHz": 2.03}, "Zn2": {"Vzz_1e21_V_per_m2": -1.83, "asymmetry": 0.0, "isotope": "67Zn", "quadrupole_coupling_size_MHz": 5.4, "highest_NQR_line_MHz": 1.62}, "Zn3": {"Vzz_1e21_V_per_m2": -0.64, "asymmetry": 0.23, "isotope": "67Zn", "quadrupole_coupling_size_MHz": 1.89, "highest_NQR_line_MHz": 0.562}, "Ga1": {"Vzz_1e21_V_per_m2": -8.37, "asymmetry": 0.0, "Vzz_axis": "along c", "isotope": "69Ga", "quadrupole_coupling_size_MHz": 34.6, "highest_NQR_line_MHz": 17.3}, "Ga2": {"Vzz_1e21_V_per_m2": 1.03, "asymmetry": 0.08, "Vzz_axis": "along c (towards a neighbouring Zn)", "isotope": "69Ga", "quadrupole_coupling_size_MHz": 4.24, "highest_NQR_line_MHz": 2.12}, "Ge": {"Vzz_1e21_V_per_m2": -9.6, "asymmetry": 0.0, "isotope": "73Ge", "quadrupole_coupling_size_MHz": 45.5, "highest_NQR_line_MHz": 7.59}}}, "structure": {"cell": {"a": 4.484, "c": 10.89}, "sites": [["Ba", "2g", 0, 0.5, 0.2505], ["Zn", "1a", 0, 0, 0], ["Zn", "1b", 0.5, 0.5, 0], ["Zn", "2g", 0, 0.5, 0.6305], ["Ga", "1c", 0.5, 0.5, 0.5], ["Ga", "2g", 0, 0.5, 0.8739], ["Ge", "1d", 0, 0, 0.5]], "relaxed_in": "r²SCAN", "starting_structure": "a calculated one from the Alexandria database"}, "ground_state": {"method": "r²SCAN", "program": "dft", "energy_above_hull_meV_per_atom": 67, "magnetic_order": "none"}, "notes_on_the_results": {"notes": ["By Löwdin's projections, Ga1's p orbital along the axis of Vzz holds 0.97 electrons, and the two across it 0.71 each on average; Ga2's p orbital along the axis of Vzz holds 0.95 electrons, and the two across it 0.95 each on average. These counts move charge from anions to cations, so they compare only between sites with like neighbours, and to about 0.03 electron. In our tests such counts followed large changes of a gradient, but not always those of about 10%.", "At Ba, Zn1, Zn2, Zn3 and Ge, a coarser mesh of k-points may change the gradient by up to a quarter, or by 0.04 × 10²¹ V/m² where it is small."]}, "run_times": {"this_property": ["r²SCAN single point with electric field gradients (10 atoms, 1,800 k-points): 32 s on 16 vCPUs (AMD EPYC).", "r²SCAN single point with electric field gradients (10 atoms, 784 k-points): 37 s on 4 vCPUs (AMD EPYC).", "r²SCAN single point (10 atoms, 384 k-points): 31 s on 4 vCPUs (AMD EPYC).", "Together these used 13 vCPU-minutes."]}}